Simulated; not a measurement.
{"conductor": "Ru (hcp)", "boundary": "(11-23)[1-100] symmetric tilt boundary", "disorientation_deg": 87, "series": ["The resistance of grain boundaries in Ru (hcp): symmetric tilt about [1-100]", "The resistance of grain boundaries in Ru (hcp): twins by 180° about the boundary's normal", "The resistance of the (11-23)[1-100] symmetric tilt boundary in hcp conductors"], "method": "Landauer transmission at zero bias between two semi-infinite perfect crystals, from plane-wave PAW DFT in our DFT code, in r²SCAN, PBEsol and LAK (the meta-GGA of Lebeda, Aschebrock and Kümmel), all on one structure. The junction's potential comes from a slab of 101 atoms, with about 15 Å or more of each crystal, k-points that span 38 Å or more, a Gaussian smearing of 0.1 eV and no search for lower electronic states. The program then solved that slab again with Fermi–Dirac occupations at 300 K, on k-points that it chose for an error of 1% in the resistance (351 inequivalent ones in r²SCAN, where the table of runs counts the first run's). Each crystal's potential comes from a bulk run of its own. The plane waves fade out smoothly around 450 eV in r²SCAN, 360 eV in PBEsol and 570 eV in LAK. The conductance per area, G, is averaged over the electrons' energies at 300 K, with the atoms at rest, and is summed over 504 inequivalent k-points in r²SCAN, which the program refined. With G₁ and G₂ the perfect crystals' ballistic conductances, the specific resistance is 1/G − (1/G₁ + 1/G₂)/2, a formula that takes the arriving electrons' directions to be randomised. 1 fΩ m² is 10⁻¹⁵ Ω m².", "structure_found_by": "The clean boundary is flat, ordered and at 0 K. 1,621 trials on interatomic potentials, ranked by the learned potential PET-MAD, proposed its forms. r²SCAN relaxed the best in a periodic bicrystal, whose boundaries are about 13 Å apart, and this is the lowest that ended soundly, or the simplest that ties with it. It was then set between two perfect crystals at r²SCAN's lattice, which were held at the offset of that bicrystal's grains, and r²SCAN relaxed the 19 Å between them again, in a slab with about 7 Å or more of each.", "tests": "On 15 ordered grain boundaries in 11 conductors, 25 Å of each crystal in the slab changed the resistance by at most 0.5%. Relaxing a region about 10 Å thicker around each of those boundaries changed its resistance by at most 2%. As a second code, SIESTA with TBtrans repeated 200 of our smaller ordered boundaries in PBEsol, on the same structures and by the same formula. Of those, 95 had a guest, and 183 were drawn at random. It gave no result on 2 more. Our DFT code's whole resistance differed from SIESTA's by a median 1.3%, and by at most 20%.", "lab_check": "This method missed its lab check. As a share of what measured polycrystals show for each boundary crossed, which is itself uncertain by up to twofold, the median resistance of clean coincidence boundaries was about 90% in Al, 20% in Cu and 20% in Ni. Against less certain measurements it was about 50% in Au and 80% in Mo. Aluminium's coherent twin resisted 9 times as much as in its one measurement, in each of two programs. Earlier studies by this method missed too, as real boundaries in bulk metals resisted more than the calculated ones.", "doubts": ["Some of these results are doubtful; see the notes after them."], "results": {"r²SCAN": {"specific_resistance_fOhm_m2": 0.649, "conductance_per_fOhm_m2": 0.8171, "perfect_crystal's_ballistic_conductance_per_fOhm_m2": 1.74, "percent_of_channels_reflected": 53.0, "program's_estimate_of_the_k_sum's_error_in_the_conductance_percent": 0.7}, "PBEsol": {"specific_resistance_fOhm_m2": 0.647, "conductance_per_fOhm_m2": 0.8167, "perfect_crystal's_ballistic_conductance_per_fOhm_m2": 1.73, "percent_of_channels_reflected": 52.8, "program's_estimate_of_the_k_sum's_error_in_the_conductance_percent": 0.7}, "LAK": {"specific_resistance_fOhm_m2": 0.656, "conductance_per_fOhm_m2": 0.8137, "perfect_crystal's_ballistic_conductance_per_fOhm_m2": 1.75, "percent_of_channels_reflected": 53.4, "program's_estimate_of_the_k_sum's_error_in_the_conductance_percent": 0.7}}, "range_across_methods_as_percent_of_their_mean": 1.5, "resistivity_that_one_such_boundary_across_a_line_every_10_nm_would_add_uOhm_cm": {"r²SCAN": 6.49, "PBEsol": 6.47, "LAK": 6.56}, "copper_calculated_likewise": {"boundary": "Σ5 (210)[001] symmetric tilt boundary", "specific_resistance_fOhm_m2": {"r²SCAN": 0.142, "PBEsol": 0.14, "LAK": 0.146}, "this_boundary's_over_that": {"r²SCAN": 4.6, "PBEsol": 4.6, "LAK": 4.5}}, "the_boundary": {"about": "In r²SCAN, for the clean boundary in the periodic bicrystal. A bond joins atoms within 3.24 Å. An atom is disturbed if its neighbours lie, as a root mean square, over a tenth of the shortest bond from their places in either grain.", "lattice_constants_A": [2.704, 2.704, 4.262], "energy_J_m2": 1.886, "excess_volume_A3_per_A2": 0.29, "repeat's_area_A2": 27.6, "the_boundary's_plane_is": "no mirror or glide plane", "disturbed_atoms_per_nm2": 32.7, "net_bonds_missing_per_nm2": 7.3, "shortest_distances_A": {"bicrystal": {"Ru–Ru": 2.43}, "bulk": {"Ru–Ru": 2.64}}}, "its_electrons": {"method": "r²SCAN", "percent_reflected_at_0.15_eV_below_the_Fermi_level_at_it_and_0.15_eV_above": [54, 53, 53], "least_and_most_Bader_charge_e": {"between_the_crystals": {"Ru": [-0.02, 0.01]}, "in_the_lower_crystal": {"Ru": 0.0}}}, "structure": {"repeat_in_the_plane_A": [[4.6836, 0.0, 0.0], [-2.3418, 5.8839, 0.0]], "lower_crystal": {"fills_the_heights_below_A": 3.326, "vectors_A": [[4.6836, 0.0, 0.0], [2.3418, 5.8839, 0.0], [2.3418, 0.9321, 0.9794]], "atoms_A": [["Ru", 2.167, 1.544, 5.04], ["Ru", 3.728, 0.0, 6.509]]}, "atoms_between_A": [["Ru", -0.955, 3.085, 3.575], ["Ru", -0.175, 0.615, 4.063], ["Ru", 1.385, 4.025, 4.552], ["Ru", 2.167, 1.552, 5.034], ["Ru", -0.955, 4.96, 5.524], ["Ru", -0.177, 2.482, 6.019], ["Ru", 3.724, 0.003, 6.509], ["Ru", 2.171, 3.411, 6.999], ["Ru", 1.387, 0.931, 7.485], ["Ru", -0.181, 4.341, 7.984], ["Ru", 3.725, 1.875, 8.476], ["Ru", 2.175, 5.277, 8.941], ["Ru", 1.378, 2.788, 9.424], ["Ru", 2.167, 0.336, 9.936], ["Ru", -0.969, 3.76, 10.458], ["Ru", -0.167, 1.294, 10.988], ["Ru", 1.393, 4.634, 11.332], ["Ru", 2.231, 2.149, 11.81], ["Ru", -1.133, 5.641, 12.44], ["Ru", 0.0, 3.166, 13.019], ["Ru", 1.133, 5.641, 13.597], ["Ru", 2.452, 2.149, 14.228], ["Ru", -1.393, 4.634, 14.706], ["Ru", 0.167, 1.294, 15.05], ["Ru", 0.969, 3.76, 15.58], ["Ru", 2.517, 0.336, 16.102], ["Ru", 3.306, 2.788, 16.614], ["Ru", 2.509, 5.277, 17.097], ["Ru", 0.958, 1.875, 17.562], ["Ru", 0.181, 4.341, 18.054], ["Ru", 3.297, 0.931, 18.553], ["Ru", 2.513, 3.411, 19.039], ["Ru", 0.959, 0.003, 19.529], ["Ru", 0.177, 2.482, 20.019], ["Ru", 0.955, 4.96, 20.514], ["Ru", 2.517, 1.552, 21.004], ["Ru", -1.385, 4.025, 21.486], ["Ru", 0.175, 0.615, 21.975], ["Ru", 0.955, 3.085, 22.463]], "upper_crystal": {"fills_the_heights_above_A": 22.712, "vectors_A": [[-4.6836, 0.0, 0.0], [-2.3418, -5.8839, 0.0], [-2.3418, -0.9321, 0.9794]], "atoms_A": [["Ru", 2.517, -1.544, 18.059], ["Ru", 0.956, 0.0, 19.528]]}}, "notes_on_the_results": {"doubts": ["In the transmission's longer slab r²SCAN leaves a force of 0.12 eV/Å on a relaxed atom."]}, "run_times": ["r²SCAN relaxation between two leads, in our DFT code (67 atoms): 12 s on one H200.", "r²SCAN transmission in our DFT code (101 atoms): 375 s on one H200.", "PBEsol transmission in our DFT code (101 atoms): 253 s on one H200.", "LAK transmission in our DFT code (101 atoms): 747 s on one H200."]}